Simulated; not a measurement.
{"formula": "NaCr(CO3)(PO4)", "space_group": "P2_1", "property": "relaxed structure and formation energy", "method": {"name": "r²SCAN+U (U = 1 eV on Cr)", "program": "dft", "known_error": "On oxides and halides with a U in our tests, it missed measured formation enthalpies by 0.03 eV per atom and volumes by 1% on average. Its competing phases and elements may have used any of our builds. Put on one zero, their energies agreed within 0.13 meV per atom in nine of ten, but about one magnetic run in fifty ended in another state."}, "notes": ["The hull is built from a list of measured and predicted phases of these elements, in the same method. Most of those were relaxed by a learned potential and then loosely by DFT, which in a few left the potential's cell as it was.", "The energies of the metals with a U, and of O₂, F₂ and Cl₂, each have a shift that is fitted to measured formation enthalpies.", "A label such as O1 counts that element's sites, in the structure's order.", "The formation energy is relative to bcc Na, Cr's fitted energy, graphite, black P (measured enthalpies usually start from red P or else from white P, which lies higher) and O₂'s fitted energy.", "r²SCAN+U can choose the wrong magnetic order, or give one to a crystal that really has none."], "caution": "Some of these results are doubtful; see the notes after them.", "structure": {"cell": {"a": 5.099, "b": 6.181, "c": 8.886, "beta": 87.1}, "sites": [["Na", "2a", 0.1706, 0, 0.3005], ["Cr", "2a", 0.2379, 0.1863, 0.8385], ["C", "2a", 0.3627, 0.201, 0.5801], ["P", "2a", 0.2897, 0.693, 0.9336], ["O", "2a", 0.1182, 0.1944, 0.6324], ["O", "2a", 0.1133, 0.7043, 0.0778], ["O", "2a", 0.2186, 0.5001, 0.8358], ["O", "2a", 0.2341, 0.8914, 0.8333], ["O", "2a", 0.4419, 0.192, 0.4487], ["O", "2a", 0.4209, 0.1852, 0.0288], ["O", "2a", 0.5202, 0.2148, 0.6966]], "relaxed_in": "r²SCAN+U (U = 1 eV on Cr)", "before_relaxation": {"source": "a calculated one from the Materials Project", "space_group": "P2_1", "cell": {"a": 5.283, "b": 6.298, "c": 9.067, "beta": 92.17}, "sites": [["Na", "2a", 0.2376, 0, 0.2679], ["Cr", "2a", 0.2137, 0.2131, 0.8401], ["C", "2a", 0.2716, 0.2334, 0.5792], ["P", "2a", 0.2798, 0.7202, 0.9336], ["O", "2a", 0.0492, 0.2275, 0.6407], ["O", "2a", 0.1201, 0.7317, 0.0726], ["O", "2a", 0.2045, 0.5274, 0.8363], ["O", "2a", 0.219, 0.9161, 0.833], ["O", "2a", 0.3118, 0.2343, 0.4468], ["O", "2a", 0.4348, 0.2124, 0.0245], ["O", "2a", 0.4558, 0.2361, 0.6877]]}}, "values": {"formation_energy_eV_per_atom": -2.055, "energy_above_hull_meV_per_atom": 80, "band_gap_eV": 0.72, "gap_is_direct": false, "least_direct_gap_eV": 0.78, "density_g_per_cm3": 2.73, "volume_Å3_per_atom": 12.71, "magnetic_order": "ferromagnetic", "kind_of_order_is_decided_in_this_method": false, "net_moment_μB_per_formula_unit": 2.0, "dimensions_of_bonding": 3, "is_polar": true, "nearest_neighbours_Å": {"C–O": 1.22, "P–O": 1.53, "Cr–O": 1.82, "Na–O": 2.29}, "neighbours": {"Na": "7 O at 2.29 to 3.18 Å and 1 Cr at 3.14 Å [1 more O at 3.28 Å]", "Cr": "6 O at 1.82 to 1.97 Å [CrO₆ octahedron, angles 69 to 101°]", "C": "3 O (1 at 1.22, 1 at 1.31 and 1 at 1.34 Å)", "P": "4 O (3 at 1.53 and 1 at 1.55 Å)", "O1": "1 C at 1.31 Å, 1 Cr at 1.96 Å (C–O–Cr 90°) and 2 Na at 2.45 and 3.18 Å", "O2 and O6": "1 P at 1.53 Å, 1 Cr at 1.91 to 1.97 Å (P–O–Cr 134 to 146°) and 1 Na at 2.72 to 2.91 Å", "O3": "1 P at 1.53 Å, 1 Cr at 1.94 Å (P–O–Cr 139°) and 1 Na at 2.38 Å", "O4": "1 P at 1.55 Å and 1 Cr at 1.82 Å (P–O–Cr 141°)", "O5": "1 C at 1.22 Å and 1 Na at 2.29 Å", "O7": "1 C at 1.34 Å, 1 Cr at 1.87 Å (C–O–Cr 93°) and 1 Na at 2.37 Å"}, "shortest_distances_of_other_pairs_Å": {"Na–C": 2.99, "Na–P": 3.43}, "lowest_mixture_of_other_formulas": [{"formula": "NaCrP2O7", "space_group": "P2_1/c", "share_of_atoms": 0.5, "formation_energy_eV_per_atom": -2.527, "structure_is_from": "the Materials Project"}, {"formula": "NaCr(CO3)2", "space_group": "R-3", "share_of_atoms": 0.455, "formation_energy_eV_per_atom": -1.92, "structure_is_from": "Alexandria"}, {"formula": "O2", "share_of_atoms": 0.045}], "energy_above_that_mixture_meV_per_atom": 80}, "notes_on_the_results": {"notes": ["DFT reaches this structure both by itself and after a learned potential has taken the relaxation's first steps. No distortion of lower symmetry was looked for, except any that an order of spins or orbitals brings, so the crystal may be unstable against one.", "The crystal's relaxation moved far from the starting structure.", "Through its 7 O, Na shares a face with 1 Cr, an edge with 1 C, and corners with 2 Na, 3 Cr, 2 C and 3 P. Through its 6 O, Cr shares a face with 1 Na, an edge with 1 C, and corners with 3 Na and 4 P. Through its 3 O, C shares edges with 1 Na and 1 Cr, and corners with 2 Na. Through its 4 O, P shares corners with 3 Na and 4 Cr.", "No other structure of this formula was found to lie lower.", "The magnetic order is undecided, since the lowest states are too close to rank with confidence.", "Occupations of the d shells' natural orbitals, out of 1 for each spin, with U = 1 eV on Cr: Cr, majority 0.97 × 2, 0.43, 0.37, 0.35 and minority 0.32, 0.30, 0.19, 0.13, 0.09.", "The electrons with a U may settle in several states, and this is the lowest that a search found in this cell.", "The band gap is indirect, from the zone-boundary point k = (0.5, 0, 0.5) to a point near k = (0.16, 0.29, −0.38). Both edges of the gap belong to the majority spin. The least direct gap within one spin lies at the zone-boundary point k = (0, 0, 0.5). Here k is in the reciprocal axes of the conventional cell.", "In our tests on oxides of tetravalent or pentavalent Cr, so narrow a gap in r²SCAN with a U was typically a quarter of HSE06's. So it may be several times too narrow, though the only one that we could set against measurement was too wide."]}, "run_times": {"relaxation_and_ground_state": ["The learned potential PET-OMat, first guess at the structure, which DFT may not use (22 atoms): 14 s on 4 vCPUs (AMD EPYC).", "r²SCAN+U single point, 7 runs (22 atoms): from 27 s (24 k-points, spin-polarised, light settings) to 44 s (36 k-points, spin-polarised) on 4 vCPUs (Intel Xeon), summing to 4.2 min.", "r²SCAN+U single point, 28 runs (spin-polarised): from 15 s (22 atoms, 96 k-points, light settings) to 4.0 min (88 atoms, 48 k-points) on 16 vCPUs (Intel Xeon), summing to 22 min.", "r²SCAN+U search for the lowest filling of the orbitals, 3 runs (22 atoms, 12 k-points, spin-polarised, light settings): 34 s to 2.1 min each on 4 vCPUs (Intel Xeon), summing to 4.6 min.", "r²SCAN+U relaxation, 5 runs (spin-polarised): from 16 s (22 atoms, 36 k-points, 2 steps) to 2.0 min (44 atoms, 40 k-points, 11 steps) on 16 vCPUs (Intel Xeon), summing to 4.6 min.", "r²SCAN+U single point with band energies, 3 runs (22 atoms, 192 k-points, spin-polarised): from 56 s (bands at 20 k-points) to 1.7 min (bands at 162 k-points) on 16 vCPUs (Intel Xeon), summing to 3.9 min.", "Together these used 8.8 vCPU-hours."]}}